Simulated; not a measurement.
{"material": "amorphous SiO₂/largely crystalline HfO₂ with an oxide layer of 75% Ce and 25% Tc", "family": "dipole layers between amorphous silica and largely crystalline hafnia", "design": {"dopant": "Ce", "codopant": "Tc", "share": 25}, "added_cations_1e14_per_cm2": {"Ce": 5.44, "Tc": 1.81}, "method": "Learned potentials made this structure. NEP89 quenched the two films, and PET-MAD relaxed them, and then, with every mass set to 25 u, melted the middle of the stack at 5000 K, held it at 3200 K for 4.5 ps, cooled it to 1400 K in 9 ps and then to 100 K, and relaxed it. r²SCAN at 500 eV (PAW, Γ point, dipole correction) then relaxed it for up to 12 steps, towards 0.12 eV/Å. Atoms tagged 0 stayed where the potentials put them, and those tagged 2 moved as one body. The undoped stacks' and crystalline oxides' values were calculated beforehand in the DFT code, with the same PAW files. A threshold shift is the vacuum step of a blank, which is the same stack with a layer of HfO₂, less this stack's. In trials with Tc alone, no chain of bonds joined the silica to the hafnia in 8 of 11 cells. The shift of such a cell is that of two separate faces with the oxide between them, and not of a bonded gate stack.", "check_against_measurements": "This method missed its check: for six elements, differences between mean shifts were 0.32 V off, where 0.25 was allowed and predicting no change gives 0.44. That supports a large change's direction, and not its size. The other quantities are unchecked. No measured shift was compared for Ce. No measured shift was compared for Tc.", "limits": "There is no silicon channel, gate metal or fixed charge, and the layer was put at the interface by hand. The potentials have no explicit long-range electrostatics. PET-MAD's energies favour large dipoles more than r²SCAN's do, so it probably exaggerates differences between layers. The slab's free faces can set its gap. The melt's height is fixed by an assumed volume for each oxide, which the added thickness mostly repeats.", "note": "This is one small glass. Its step scatters from glass to glass by 0.6 to 1.2 V, depending on the layer, so only the mean of many is a prediction. A state's shares are as the DFT code divides it among the atoms, and another division would give other shares.", "zero_of_the_shifts": "The blank only adds HfO₂ to HfO₂, which should shift nothing, yet its vacuum step lies 0.26 ± 0.05 V from that of the stack with no layer, for an unknown cause. So the zero of these shifts is unsure by about that much, and those from the blank were mostly more negative than the measured ones.", "threshold_shift_of_all_cells_V": {"mean": -0.52, "standard_error": 0.061, "cells": 114, "mean_from_the_stack_with_no_layer": -0.253}, "r2SCAN": {"vacuum_step_hafnia_less_silica_eV": -1.123, "slab_gap_eV": 0.925, "highest_filled_state_shares": {"O": 0.96, "Si": 0.0, "Hf": 0.04, "Ce": 0.0, "Tc": 0.0}, "lowest_empty_state_shares": {"O": 0.44, "Si": 0.0, "Hf": 0.02, "Ce": 0.13, "Tc": 0.41}, "threshold_shift_V": -0.567, "largest_force_left_eV_per_angstrom": 0.092, "dopants": {"Ce": {"effective_coordination_number": 4.83, "oxygen_bond_angstrom": 2.207, "share_of_its_oxygens_on_Si": 0.26, "share_of_its_oxygens_on_Hf": 0.57}, "Tc": {"effective_coordination_number": 4.65, "oxygen_bond_angstrom": 1.827, "share_of_its_oxygens_on_Si": 0.18, "share_of_its_oxygens_on_Hf": 0.64}}, "Si_O_Si_bridges": 43, "oxygens_on_one_Si": 10, "O_O_bonds": 0}, "structure_from_the_learned_potentials": {"cell_angstrom": [10.5, 10.5, 30.0], "elements": "O O O O O O O O O Si O O Si Si O Si Si Si O O O O O O O Si O O O O O Si O O O O O O O O O O Si Si Si O Si O O O Si O O O Si Si O O Si Si Si O Si O Si Si O O Si O Si Si O Hf O O O O O O O Hf Hf O O O Hf Hf O Hf O O O Hf Hf O Hf O O O Hf O O O O O O Hf O O O O Hf O O Hf O Hf Hf O O O O Hf O Hf O O O O O Hf O Hf Hf O Hf Hf O Hf O Hf O O Ce O Ce O O O O O O O O Ce Tc O O Ce O O Ce Ce O O O O O Tc O", "tags": "100100010010101110101101110110001101111000110010000000101110111110110000222121121221112121122211111112121211212221111122122112111222221221222122111111111111111111111111111", "positions_angstrom": [[6.312, 9.753, 10.487], [7.977, 2.748, 6.817], [0.426, 9.484, 7.4], [1.849, 2.024, 12.792], [2.584, 2.646, 5.69], [4.185, 0.449, 6.151], [9.515, 9.741, 5.213], [1.602, 5.739, 9.791], [2.039, 4.202, 7.716], [7.746, 1.691, 8.013], [1.526, 8.688, 10.538], [6.371, 1.012, 7.556], [3.206, 1.746, 9.081], [0.568, 9.525, 5.773], [7.783, 2.887, 12.159], [5.043, 4.338, 9.287], [1.602, 5.77, 11.384], [9.56, 9.828, 8.187], [4.082, 8.53, 10.456], [1.297, 8.131, 5.276], [8.55, 6.2, 10.097], [4.11, 0.537, 9.684], [8.597, 4.931, 5.576], [9.749, 8.169, 11.842], [7.748, 2.245, 9.56], [7.003, 10.219, 11.896], [0.085, 3.268, 6.188], [8.172, 6.427, 12.795], [4.854, 4.125, 10.887], [8.351, 9.051, 7.432], [9.152, 0.88, 8.017], [5.559, 10.349, 6.809], [4.292, 2.935, 8.694], [0.043, 5.768, 11.817], [2.138, 6.81, 7.451], [2.166, 2.092, 10.297], [9.657, 9.362, 9.678], [9.362, 5.636, 21.248], [6.08, 0.941, 12.54], [9.245, 4.48, 8.16], [2.243, 1.184, 7.842], [7.773, 6.522, 7.527], [9.165, 6.603, 11.565], [2.826, 8.43, 11.468], [9.147, 3.828, 6.651], [1.614, 5.299, 5.393], [8.542, 2.046, 10.99], [8.038, 7.598, 5.19], [1.598, 0.23, 5.44], [6.657, 4.666, 8.787], [1.607, 3.85, 6.198], [4.051, 5.562, 8.71], [10.165, 6.702, 6.556], [6.602, 9.758, 5.669], [3.413, 9.654, 14.301], [1.216, 6.734, 6.116], [0.509, 0.166, 11.623], [4.016, 0.667, 14.533], [4.94, 9.644, 9.636], [2.69, 1.112, 6.273], [6.854, 2.181, 13.308], [2.897, 9.41, 12.776], [0.083, 9.266, 10.973], [2.571, 6.924, 12.002], [1.012, 1.703, 11.454], [8.066, 5.465, 8.707], [10.124, 2.449, 10.978], [7.336, 9.123, 13.003], [8.619, 6.443, 6.154], [5.19, 9.317, 8.041], [2.451, 5.576, 8.464], [8.099, 9.102, 5.82], [5.451, 3.953, 22.993], [3.982, 7.453, 24.38], [2.686, 2.206, 24.755], [4.095, 8.584, 20.634], [5.128, 9.203, 24.805], [6.195, 5.711, 21.149], [2.804, 0.477, 17.905], [7.981, 3.954, 22.803], [4.285, 6.209, 16.386], [6.568, 5.703, 23.283], [1.317, 2.206, 23.28], [1.376, 2.09, 21.145], [0.214, 3.971, 19.63], [3.401, 4.185, 14.419], [1.318, 9.205, 23.278], [0.471, 5.217, 18.039], [10.379, 2.203, 24.807], [0.35, 0.36, 20.451], [3.114, 2.484, 16.325], [2.687, 9.208, 24.752], [2.685, 5.709, 24.754], [3.981, 0.453, 24.382], [8.981, 3.772, 20.762], [4.982, 10.075, 16.873], [2.192, 3.853, 20.596], [6.617, 9.238, 21.189], [7.786, 7.343, 19.568], [0.476, 10.206, 18.608], [5.755, 7.605, 20.316], [2.731, 7.455, 22.795], [1.329, 9.196, 21.195], [5.126, 5.702, 24.805], [4.434, 8.459, 14.637], [7.936, 5.706, 24.759], [6.729, 2.362, 21.075], [8.908, 3.01, 15.763], [0.201, 3.956, 22.993], [9.243, 9.619, 20.746], [0.202, 7.455, 22.992], [10.38, 9.205, 24.805], [9.232, 7.454, 24.385], [9.412, 6.358, 17.503], [8.797, 1.504, 16.963], [5.72, 4.001, 20.178], [1.833, 6.327, 16.968], [7.057, 0.599, 16.818], [3.98, 3.952, 24.383], [7.982, 0.455, 22.801], [5.239, 4.712, 18.19], [7.938, 2.206, 24.76], [7.983, 7.454, 22.801], [5.582, 8.186, 16.218], [0.058, 3.97, 16.57], [6.569, 2.205, 23.285], [0.478, 7.282, 19.437], [4.022, 6.148, 19.881], [6.971, 6.807, 15.739], [2.731, 0.455, 22.797], [5.453, 0.455, 22.993], [9.234, 0.453, 24.384], [0.203, 0.455, 22.989], [1.316, 5.706, 23.279], [2.414, 7.59, 20.614], [5.128, 2.204, 24.81], [6.569, 9.204, 23.283], [7.618, 0.436, 20.587], [5.455, 7.454, 22.992], [9.231, 3.954, 24.387], [7.937, 9.207, 24.758], [9.37, 7.505, 20.708], [2.729, 3.955, 22.799], [10.378, 5.705, 24.808], [5.056, 3.949, 15.824], [9.992, 8.807, 15.795], [3.745, 3.114, 12.507], [10.358, 6.352, 14.623], [2.488, 4.728, 18.614], [2.928, 7.832, 18.456], [7.7, 4.165, 19.312], [7.038, 0.271, 18.744], [2.44, 9.817, 15.676], [8.376, 0.486, 11.432], [5.536, 7.435, 18.208], [7.443, 5.869, 17.775], [3.661, 0.848, 16.505], [3.984, 3.179, 20.289], [9.98, 3.354, 14.106], [0.925, 4.733, 14.405], [2.108, 4.469, 12.139], [7.312, 4.123, 16.245], [0.818, 8.63, 17.265], [8.533, 7.871, 14.386], [7.608, 1.719, 14.661], [7.211, 9.336, 15.916], [5.692, 3.226, 13.761], [9.285, 1.703, 20.535], [1.74, 5.727, 21.231], [3.59, 6.179, 18.043], [5.393, 1.897, 16.666]]}, "structure_after_r2SCAN": {"cell_angstrom": [10.5, 10.5, 30.0], "elements": "O O O O O O O O O Si O O Si Si O Si Si Si O O O O O O O Si O O O O O Si O O O O O O O O O O Si Si Si O Si O O O Si O O O Si Si O O Si Si Si O Si O Si Si O O Si O Si Si O Hf O O O O O O O Hf Hf O O O Hf Hf O Hf O O O Hf Hf O Hf O O O Hf O O O O O O Hf O O O O Hf O O Hf O Hf Hf O O O O Hf O Hf O O O O O Hf O Hf Hf O Hf Hf O Hf O Hf O O Ce O Ce O O O O O O O O Ce Tc O O Ce O O Ce Ce O O O O O Tc O", "tags": "100100010010101110101101110110001101111000110010000000101110111110110000222121121221112121122211111112121211212221111122122112111222221221222122111111111111111111111111111", "positions_angstrom": [[6.3, 9.769, 10.448], [7.977, 2.748, 6.817], [0.426, 9.484, 7.4], [1.752, 2.058, 12.752], [2.584, 2.646, 5.69], [4.185, 0.449, 6.151], [9.515, 9.741, 5.213], [1.592, 5.76, 9.78], [2.039, 4.202, 7.716], [7.746, 1.691, 8.013], [1.486, 8.705, 10.402], [6.371, 1.012, 7.556], [3.211, 1.752, 9.062], [0.568, 9.525, 5.773], [7.789, 2.959, 12.09], [5.045, 4.331, 9.262], [1.595, 5.8, 11.364], [9.56, 9.828, 8.187], [4.064, 8.504, 10.378], [1.297, 8.131, 5.276], [8.57, 6.212, 10.072], [4.094, 0.54, 9.688], [8.597, 4.931, 5.576], [9.772, 8.155, 11.822], [7.713, 2.276, 9.536], [6.992, 10.265, 11.832], [0.085, 3.268, 6.188], [8.143, 6.41, 12.734], [4.832, 4.077, 10.851], [8.351, 9.051, 7.432], [9.152, 0.88, 8.017], [5.559, 10.349, 6.809], [4.292, 2.93, 8.661], [0.039, 5.751, 11.804], [2.138, 6.81, 7.451], [2.176, 2.11, 10.286], [9.58, 9.343, 9.674], [9.264, 5.859, 20.998], [6.057, 1.005, 12.434], [9.245, 4.48, 8.16], [2.243, 1.184, 7.842], [7.773, 6.522, 7.527], [9.167, 6.598, 11.537], [2.78, 8.473, 11.344], [9.147, 3.828, 6.651], [1.614, 5.299, 5.393], [8.533, 2.088, 10.936], [8.038, 7.598, 5.19], [1.598, 0.23, 5.44], [6.657, 4.666, 8.787], [1.607, 3.85, 6.198], [4.051, 5.562, 8.71], [10.165, 6.702, 6.556], [6.602, 9.758, 5.669], [3.394, 9.838, 14.039], [1.216, 6.734, 6.116], [0.478, 0.178, 11.542], [3.977, 0.863, 14.266], [4.928, 9.649, 9.612], [2.69, 1.112, 6.273], [6.809, 2.261, 13.186], [2.827, 9.58, 12.544], [0.061, 9.263, 10.921], [2.492, 7.012, 11.983], [0.972, 1.716, 11.39], [8.066, 5.465, 8.707], [10.114, 2.477, 10.885], [7.317, 9.165, 12.927], [8.619, 6.443, 6.154], [5.19, 9.317, 8.041], [2.451, 5.576, 8.464], [8.099, 9.102, 5.82], [5.257, 4.133, 22.663], [3.788, 7.633, 24.05], [2.492, 2.386, 24.425], [3.936, 8.756, 20.28], [4.934, 9.383, 24.476], [6.014, 5.88, 20.82], [2.84, 0.467, 17.671], [7.787, 4.134, 22.473], [4.144, 6.384, 16.112], [6.374, 5.883, 22.954], [1.123, 2.386, 22.95], [1.203, 2.3, 20.818], [0.112, 4.237, 19.326], [3.362, 4.239, 14.369], [1.124, 9.385, 22.948], [0.323, 5.602, 17.811], [10.185, 2.383, 24.477], [0.182, 0.572, 20.171], [3.079, 2.574, 16.207], [2.493, 9.388, 24.423], [2.491, 5.889, 24.424], [3.787, 0.633, 24.053], [8.946, 3.985, 20.499], [4.995, 10.171, 16.544], [2.058, 4.036, 20.284], [6.442, 9.415, 20.859], [7.66, 7.5, 19.299], [0.372, 10.482, 18.322], [5.62, 7.776, 20.011], [2.537, 7.635, 22.466], [1.134, 9.363, 20.867], [4.932, 5.882, 24.476], [4.42, 8.635, 14.317], [7.742, 5.886, 24.43], [6.488, 2.471, 20.768], [8.905, 3.1, 15.629], [0.007, 4.136, 22.664], [9.082, 9.816, 20.442], [0.008, 7.635, 22.663], [10.186, 9.385, 24.476], [9.038, 7.634, 24.056], [9.28, 6.709, 17.124], [8.815, 1.549, 16.761], [5.614, 4.129, 19.902], [1.688, 6.57, 16.647], [7.053, 0.668, 16.518], [3.786, 4.132, 24.054], [7.788, 0.635, 22.471], [5.188, 4.879, 17.916], [7.744, 2.386, 24.431], [7.789, 7.634, 22.472], [5.513, 8.27, 15.923], [-0.1, 4.25, 16.422], [6.375, 2.385, 22.956], [0.348, 7.456, 19.132], [3.85, 6.366, 19.556], [6.803, 6.803, 15.486], [2.537, 0.635, 22.467], [5.259, 0.635, 22.664], [9.04, 0.633, 24.054], [0.009, 0.635, 22.66], [1.123, 5.886, 22.95], [2.244, 7.775, 20.329], [4.934, 2.384, 24.48], [6.375, 9.384, 22.953], [7.446, 0.625, 20.29], [5.261, 7.634, 22.663], [9.037, 4.134, 24.057], [7.743, 9.387, 24.429], [9.223, 7.724, 20.445], [2.535, 4.135, 22.469], [10.185, 5.885, 24.478], [5.025, 4.066, 15.668], [10.007, 9.22, 15.412], [3.691, 3.055, 12.453], [10.396, 6.599, 14.467], [2.379, 4.951, 18.242], [2.849, 8.06, 18.099], [7.614, 4.347, 19.099], [6.936, 0.424, 18.441], [2.43, 9.977, 15.408], [8.364, 0.538, 11.395], [5.425, 7.578, 17.911], [7.349, 6.017, 17.527], [3.655, 0.945, 16.282], [3.837, 3.384, 19.919], [10.0, 3.455, 13.996], [0.916, 4.873, 14.315], [2.151, 4.526, 12.118], [7.295, 4.198, 16.094], [0.719, 8.976, 16.913], [8.54, 7.893, 14.292], [7.54, 1.795, 14.546], [7.243, 9.309, 15.801], [5.653, 3.313, 13.615], [9.116, 1.907, 20.26], [1.604, 5.906, 20.907], [3.422, 6.414, 17.743], [5.355, 1.985, 16.486]]}, "run_times": ["melt and quench of 2 cells with the learned potential PET-MAD, 64 runs (171 atoms): 2,659 to 7,281 s each on 4 vCPUs (AMD EPYC, Intel Xeon).", "r²SCAN relaxation, 127 runs (171 atoms): 703 to 15,956 s each on 16 vCPUs (AMD EPYC, Intel Xeon).", "HSE06 single point, 4 runs (171 atoms): 905 to 3,491 s each on 16 vCPUs (AMD EPYC, Intel Xeon).", "r²SCAN relaxation, with no result as it passed its time limit: 21,604 s on 16 vCPUs (AMD EPYC)."]}